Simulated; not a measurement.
{"formula": "FeCr3(PO4)6", "space_group": "P1", "property": "relaxed structure and formation energy", "method": {"name": "r²SCAN+U (U = 2.5 eV on Fe and 1 eV on Cr)", "program": "dft", "known_error": "On oxides and halides with a U in our tests, it missed measured formation enthalpies by 0.03 eV per atom and volumes by 1% on average. Its competing phases and elements may have used one too. Put on one zero, their energies agreed within 0.13 meV per atom in nine of ten, but about one magnetic run in fifty ended in another state."}, "notes": ["The hull is built from a list of measured and predicted phases of these elements, in the same method. Most of those were relaxed by a learned potential and then loosely by DFT, which in a few left the potential's cell as it was.", "The energies of the metals with a U, and of O₂, F₂ and Cl₂, each have a shift that is fitted to measured formation enthalpies.", "A label such as Cr1 counts that element's sites, in the structure's order.", "The formation energy is relative to Fe's fitted energy, Cr's fitted energy, black P (measured enthalpies usually start from red P or else from white P, which lies higher) and O₂'s fitted energy.", "r²SCAN+U can choose the wrong magnetic order, or give one to a crystal that really has none.", "With a U, an order of the d orbitals can distort a crystal far more than it really does."], "caution": "Some of these results are doubtful; see the notes after them.", "structure": {"cell": {"a": 8.216, "b": 8.237, "c": 8.579, "alpha": 61.45, "beta": 61.65, "gamma": 60.1}, "sites": [["Fe", "1a", 0, 0, 0], ["Cr", "1a", 0.2842, 0.2867, 0.1416], ["Cr", "1a", 0.5063, 0.5013, 0.4925], ["Cr", "1a", 0.7776, 0.7836, 0.6574], ["P", "1a", 0.1123, 0.6648, 0.8248], ["P", "1a", 0.1742, 0.6121, 0.3243], ["P", "1a", 0.3978, 0.1098, 0.8247], ["P", "1a", 0.6116, 0.8908, 0.3224], ["P", "1a", 0.667, 0.398, 0.8265], ["P", "1a", 0.8909, 0.1767, 0.3216], ["O", "1a", 0.0139, 0.6375, 0.5069], ["O", "1a", 0.0981, 0.16, 0.2911], ["O", "1a", 0.1172, 0.4736, 0.9871], ["O", "1a", 0.1315, 0.8225, 0.8502], ["O", "1a", 0.164, 0.456, 0.2831], ["O", "1a", 0.1701, 0.8031, 0.1629], ["O", "1a", 0.1952, 0.1333, 0.8456], ["O", "1a", 0.2662, 0.6273, 0.642], ["O", "1a", 0.38, 0.5314, 0.3463], ["O", "1a", 0.4107, 0.1269, 0.989], ["O", "1a", 0.4596, 0.0983, 0.2891], ["O", "1a", 0.4665, 0.4177, 0.9806], ["O", "1a", 0.4701, 0.2608, 0.6415], ["O", "1a", 0.53, 0.7454, 0.3455], ["O", "1a", 0.5456, 0.9027, 0.813], ["O", "1a", 0.6343, 0.4669, 0.6386], ["O", "1a", 0.6434, 0.8355, 0.5089], ["O", "1a", 0.7385, 0.5456, 0.8112], ["O", "1a", 0.7443, 0.3818, 0.3438], ["O", "1a", 0.8083, 0.8611, 0.1696], ["O", "1a", 0.8171, 0.1912, 0.8548], ["O", "1a", 0.8344, 0.0187, 0.5038], ["O", "1a", 0.8707, 0.1695, 0.1591], ["O", "1a", 0.9089, 0.7426, 0.7975]], "relaxed_in": "r²SCAN+U (U = 2.5 eV on Fe and 1 eV on Cr)", "before_relaxation": {"source": "a calculated one from the Alexandria database", "space_group": "R3", "cell": {"a": 8.556, "c": 21.762}, "sites": [["Fe", "3a", 0, 0, 0], ["Cr", "3a", 0, 0, 0.2161], ["Cr", "3a", 0, 0, 0.4994], ["Cr", "3a", 0, 0, 0.7148], ["P", "9b", 0.0015, 0.7158, 0.108], ["P", "9b", 0.0526, 0.3812, 0.274], ["O", "9b", 0.0009, 0.1862, 0.5479], ["O", "9b", 0.011, 0.1839, 0.2699], ["O", "9b", 0.0453, 0.8431, 0.7678], ["O", "9b", 0.0492, 0.8379, 0.0518], ["O", "9b", 0.1522, 0.6806, 0.8341], ["O", "9b", 0.1537, 0.6683, 0.1136], ["O", "9b", 0.1714, 0.4616, 0.3314], ["O", "9b", 0.1752, 0.4565, 0.6129]]}}, "values": {"formation_energy_eV_per_atom": -2.095, "energy_above_hull_meV_per_atom": 94, "band_gap_eV": 0.0, "states_at_fermi_level_per_eV_per_atom": 0.21, "unenhanced_sommerfeld_coefficient_mJ_per_K2_per_mol_of_atoms": 0.5, "density_g_per_cm3": 3.09, "volume_Å3_per_atom": 12.36, "magnetic_order": "ferromagnetic", "kind_of_order_is_decided_in_this_method": true, "net_moment_μB_per_formula_unit": 8.0, "dimensions_of_bonding": 3, "is_polar": true, "nearest_neighbours_Å": {"P–O": 1.51, "Cr–O": 1.79, "Fe–O": 1.96}, "neighbours": {"Fe": "6 O at 1.96 to 1.99 Å [FeO₆ octahedron, angles 87 to 94°]", "Cr1": "6 O at 1.87 to 1.93 Å [CrO₆ octahedron]", "Cr2 and Cr3": "6 O at 1.79 to 1.91 Å [CrO₆ octahedron, angles 87 to 94°]", "P1, P2, P3, P4, P5 and P6": "4 O at 1.51 to 1.56 Å", "O1, O2, O3, O5, O8, O9, O10, O11, O12, O13, O14, O15, O16, O17, O18, O19, O22 and O24": "1 P at 1.52 to 1.56 Å and 1 Cr at 1.79 to 1.93 Å (P–O–Cr 137 to 156°)", "O4, O6, O7, O20, O21 and O23": "1 P at 1.51 to 1.52 Å and 1 Fe at 1.96 to 1.99 Å (P–O–Fe 137 to 143°)"}, "lowest_mixture_of_other_formulas": [{"formula": "Cr2P4O13", "space_group": "P2_1/c", "share_of_atoms": 0.419, "formation_energy_eV_per_atom": -2.445, "structure_is_from": "the Materials Project"}, {"formula": "CrPO4", "space_group": "Imma", "share_of_atoms": 0.265, "formation_energy_eV_per_atom": -2.47, "structure_is_from": "the Materials Project"}, {"formula": "Fe4(P2O7)3", "space_group": "P2_1/c", "share_of_atoms": 0.228, "formation_energy_eV_per_atom": -2.243, "structure_is_from": "the Materials Project"}, {"formula": "O2", "share_of_atoms": 0.088}], "energy_above_that_mixture_meV_per_atom": 94}, "notes_on_the_results": {"notes": ["DFT reaches this structure both by itself and after a learned potential has taken the relaxation's first steps. No distortion of lower symmetry was looked for, except any that an order of spins or orbitals brings, so the crystal may be unstable against one.", "The states at the Fermi level are averaged over about 0.1 eV. Its bands overlap so little that this average may be what gives it most of them, so they and the Sommerfeld coefficient are only rough.", "The crystal's relaxation began in space group R3 with 34 atoms in the primitive cell, and didn't keep that symmetry.", "Through its 6 O, Fe shares corners with 6 P. Through its 6 O, each Cr shares corners with 6 P. Through its 4 O, each P shares corners with 1 Fe and 3 Cr.", "No other structure of this formula was found to lie lower.", "The starting structure's symmetry leaves electrons in a partly filled degenerate level, so strains that split it were tried too, and led to this state.", "Occupations of the d shells' natural orbitals, out of 1 for each spin, with U = 1 eV on Cr and 2.5 eV on Fe: Fe, majority 0.99 × 3, 0.97, 0.96 and minority 0.23 × 2, 0.10, 0.09 × 2; Cr3, majority 0.93, 0.59, 0.56, 0.40, 0.37 and minority 0.34, 0.33, 0.23, 0.22, 0.18; Cr2, majority 0.80, 0.68, 0.65, 0.39, 0.38 and minority 0.33 × 2, 0.21, 0.20, 0.19; Cr1, majority 0.92, 0.90, 0.48, 0.38, 0.35 and minority 0.31, 0.30, 0.19, 0.14 × 2.", "The electrons with a U may settle in several states, and this is the lowest that a search found in this cell. The orbitals with a U have less symmetry than the starting structure, and the atoms were free to follow.", "Any gap is under 0.05 eV, as the valence and conduction bands touch or nearly do. They are at most 0.02 eV apart.", "The crystal comes out as a metal with its U, which suits insulators: a U favours moments, and an order of charges or orbitals that would open a gap can be missed."]}, "run_times": {"relaxation_and_ground_state": ["The learned potential PET-OMat, first guess at the structure, which DFT may not use (34 atoms): 14 s on 4 vCPUs (AMD EPYC).", "r²SCAN+U single point, 93 runs: from 12 s (34 atoms, 4×4×4 k-mesh, light settings) to 5.0 min (68 atoms, 108 k-points, spin-polarised) on 16 vCPUs (AMD EPYC), summing to 77 min.", "r²SCAN+U search for the lowest filling of the orbitals, 5 runs (34 atoms, spin-polarised, light settings): from 86 s to 5.6 min (both of those: 8 k-points) on 4 vCPUs (AMD EPYC), summing to 18 min.", "r²SCAN+U relaxation, 13 runs (spin-polarised): from 83 s (34 atoms, 98 k-points, 7 steps) to 13 min (34 atoms, 120 k-points, 23 steps) on 16 vCPUs (AMD EPYC), summing to 73 min.", "r²SCAN+U relaxation (34 atoms, 98 k-points, spin-polarised, 15 steps): 16 min on 16 vCPUs (AMD EPYC).", "r²SCAN+U relaxation (34 atoms, 98 k-points, spin-polarised, 13 steps): 19 min on 32 vCPUs (AMD EPYC).", "r²SCAN+U relaxation, with its SCF unconverged (34 atoms, 98 k-points, spin-polarised, 2 steps): 6.5 min on 16 vCPUs (AMD EPYC).", "r²SCAN+U single point with band energies, 4 runs (34 atoms, 6×6×6 k-mesh, spin-polarised): from 2.6 min (bands at 15 k-points) to 5.0 min (bands at 262 k-points) on 16 vCPUs (AMD EPYC), summing to 14 min.", "Together these used 61 vCPU-hours."]}}